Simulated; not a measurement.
{"film": "amorphous Ga–Zn oxide (Ga:Zn = 1:5)", "defect": "one added H", "method": "Plane-wave PAW DFT in VASP 6.6.1, with the potentials In_d, Ga_d_GW, Zn, O and H, at 450 eV, in a periodic amorphous cell of about 72 metal atoms, made self-consistent at the one k-point (¼, ¼, ¼). Each run begins with a rough one in PBEsol, which in a charged cell gives a BRMIX warning, as it starts from neutral atoms. Every run is a single point at a structure that r²SCAN relaxed in our DFT code, in a cell that a learned potential had quenched. A defect's structure is a minimum from a search about one site. It needn't be the lowest there, nor its charge the stable one. The cell has one defect for about 100 O, and a uniform background cancels any charge. Its O are matched to the perfect film's by the least movement, which also names any vacant site, and a distance from the defect is from the nearest of that site and its H. The O K edge is the absorption of X-rays by one O's 1s electron, in the dipole approximation, as the mean of three polarisations. The cell is made self-consistent, without spin, with a whole 1s electron or half of one taken from that O and from the cell, in the meta-GGA r²SCAN or LAK. With that density held, the empty levels are found at four special k-points. A line's energy is its level, plus the cost in total energy of the whole hole in the same functional, plus one constant for each method, which puts crystalline ZnO's highest peak at 537.6 eV, the median of seven published spectra, which span 1.1 eV. Lines are Gaussians, 1 eV wide at half height, and there are no vibrations or excitations of a second electron. Everything is for 528 to 548 eV. The edge is where the cross-section first reaches 0.25 Mb, the mean energy is weighted by it, and a peak is a maximum that stands out by 3% of the highest. An initial-state shift is the depth of r²SCAN's 1s level with no hole, less the mean in the perfect cell. For that, the levels of the half of the atoms that lie furthest from the defect are aligned with the perfect cell's. The O is the hydroxyl's, or at a vacancy the one within 4 Å whose level the vacancy changes most, up or down. It's compared with the O at the same site of the perfect film. A film's spectrum would be the mean over all its O. The initial-state shifts aren't corrected for the charged defect's periodic images or background. In, Ga and Zn count as bonded to O within 2.65, 2.35 and 2.5 Å, and to H within 2.45, 2.2 and 2.25, and H to O within 1.3.", "film's_making": "The film is modelled by 7 cubic, periodic and stoichiometric cells of 150 atoms, with no surface and no hydrogen of their own. A learned potential cooled each from a melt, at 30 K/ps from 1,900 to 700 K, at no pressure. Most compositions were cooled more slowly, but those like this one then tend to crystallise. 1 more of this film's cells was dropped for beginning to crystallise. r²SCAN relaxed the cells to zero pressure, though a cube keeps a shear stress of about 1 GPa, and aged them: it put a vacancy (neutral, and +2) or a proton at each O, or a hydride beside each metal atom, relaxed, undid that and relaxed again, and kept any form that was over 0.04 eV lower with no O–O or metal–metal bond. A wider search can still find lower ones. A sputtered or ALD film isn't made so, and its structure may differ.", "known_errors": "At three sites in r²SCAN with a whole hole, a 3×3×3 mesh in place of the four k-points changed the cross-section by 1% on average, and moved the edge and peaks by at most 0.1 eV, though a faint peak can come or go. No larger cell was tried, and no second code has repeated a spectrum.", "lab_check": "Six measured peaks of crystalline β-Ga₂O₃, In₂O₃ and Mg(OH)₂ were compared with our nearest ones. On the scale that we had fixed beforehand, from the highest peaks of ZnO and MgO, r²SCAN's with a whole hole were 1.0 eV off on average, or 30% of the peaks' spacing, which misses our bar of 15%. That matched different peaks of MgO, so after seeing the spectra we set the scale here on ZnO alone. On it the miss is 0.5 eV (15%) with a whole hole in either functional, which is no fresh test. Half a hole does as well on the oxides, but gives no separate first peak in the hydroxide. The heights weren't checked, and we found no measured spectrum of a film like these or of a defect.", "series": "O K edges: added H atoms in amorphous Ga–Zn oxide (Ga:Zn = 1:5)", "cell": {"name": "cell 3, site 90", "atoms_with_no_defect": "Ga12 Zn60 O78", "side_Å": 12.41, "film's_density_g/cm³": 5.27}, "charge": "+1", "hydrogen_is": "a hydroxyl", "atoms_within_4_Å_of_the_defect_or_described_below,_by_their_numbers_in_this_cell,_xyz_in_Å": "H 150: 0.00 0.00 0.00; O 90: -0.61 0.54 0.59; O 120: 0.82 -0.97 -0.90; Zn 22: -2.37 0.24 -0.29; Zn 45: 1.56 0.47 -1.84; Zn 13: 1.50 -1.82 0.74; Zn 58: -0.24 0.26 2.62; O 127: 1.67 -0.24 2.05; Zn 38: -0.86 2.50 0.87; Zn 44: 2.63 0.85 0.81; O 129: 1.96 2.06 -0.66; O 128: -2.53 -1.65 -0.05; O 125: 0.04 1.31 -2.86; Zn 19: 0.23 -2.22 -2.28; Ga 0: -1.56 -2.44 1.38; O 85: 0.08 -3.11 1.03; Zn 39: 0.60 2.95 -1.87; O 118: -2.96 1.87 0.55; O 142: -1.22 -1.51 2.98; O 117: -2.83 0.37 -2.19; O 110: -1.02 2.12 2.83; O 79: -1.15 3.41 -0.87; Ga 2: -1.48 0.42 -3.40; Zn 49: -2.45 -2.19 -2.01", "about_this_form": ["The film doesn't go back once this defect is undone, so its changes include a lasting rearrangement."], "O": "atom 90", "is": "a hydroxyl's O", "neighbours_(and_how_many_O_each_metal_has)": "Zn at 1.99 Å (4 O), Zn at 2.00 Å (5 O), Zn at 2.07 Å (5 O); H at 1.008 Å", "from_the_defect_Å": 1.01, "in_the_perfect_film": "Zn at 1.93 Å (4 O), Zn at 1.96 Å (4 O), Zn at 1.99 Å (5 O), Zn at 2.10 Å (5 O)", "moved_from_there_Å": 0.24, "initial-state_shift_in_r²SCAN_eV": 0.05, "of_which_the_change_from_the_perfect_film_eV": 0.47, "absorption_in_the_perfect_film": {"cross-section_in_Mb_at_every_0.5_eV_from_528_eV": {"r²SCAN, whole hole": "0.00 0.00 0.00 0.00 0.00 0.01 0.05 0.14 0.26 0.39 0.56 0.72 0.86 0.99 1.00 0.95 0.78 0.70 0.77 0.86 0.89 0.81 0.70 0.66 0.68 0.66 0.57 0.47 0.37 0.31 0.30 0.30 0.29 0.31 0.35 0.39 0.43 0.45 0.45 0.41 0.38", "r²SCAN, half a hole": "0.00 0.00 0.00 0.00 0.01 0.05 0.10 0.18 0.27 0.38 0.52 0.66 0.81 0.93 1.02 0.97 0.86 0.88 0.95 1.01 1.01 0.94 0.87 0.87 0.89 0.87 0.80 0.65 0.49 0.42 0.38 0.35 0.37 0.40 0.43 0.48 0.52 0.53 0.49 0.45 0.44", "LAK, whole hole": "0.00 0.00 0.00 0.00 0.00 0.02 0.08 0.17 0.28 0.40 0.55 0.71 0.85 0.97 0.98 0.90 0.73 0.68 0.76 0.84 0.84 0.76 0.66 0.63 0.66 0.63 0.54 0.45 0.36 0.30 0.29 0.29 0.29 0.31 0.34 0.38 0.43 0.46 0.45 0.40 0.37"}, "peaks_in_eV_(and_Mb)": {"r²SCAN, whole hole": "534.8 (1.01), 537.9 (0.90), 546.8 (0.46)", "r²SCAN, half a hole": "535.1 (1.02), 537.8 (1.02), 546.4 (0.53)", "LAK, whole hole": "534.7 (0.98), 537.7 (0.85), 540.1 (0.66), 546.6 (0.46)"}, "edge_eV": {"r²SCAN, whole hole": 531.98, "r²SCAN, half a hole": 531.9, "LAK, whole hole": 531.87}, "mean_energy_eV": {"r²SCAN, whole hole": 538.72, "r²SCAN, half a hole": 539.0, "LAK, whole hole": 538.69}}, "absorption_with_the_defect": {"cross-section_in_Mb_at_every_0.5_eV_from_528_eV": {"r²SCAN, whole hole": "0.00 0.00 0.00 0.00 0.00 0.00 0.00 0.01 0.02 0.06 0.13 0.21 0.31 0.47 0.70 0.90 0.92 0.80 0.65 0.60 0.78 1.13 1.34 1.25 1.00 0.89 0.88 0.84 0.76 0.71 0.64 0.54 0.49 0.46 0.41 0.39 0.38 0.40 0.43 0.43 0.43", "r²SCAN, half a hole": "0.00 0.00 0.00 0.00 0.00 0.00 0.01 0.02 0.05 0.10 0.15 0.20 0.28 0.40 0.58 0.78 0.88 0.79 0.66 0.65 0.71 0.79 0.93 0.98 0.94 0.99 1.08 1.11 1.11 1.10 0.95 0.81 0.76 0.68 0.62 0.57 0.54 0.56 0.54 0.54 0.52", "LAK, whole hole": "0.00 0.00 0.00 0.00 0.00 0.00 0.00 0.01 0.02 0.06 0.12 0.20 0.29 0.46 0.71 0.90 0.91 0.78 0.63 0.59 0.76 1.12 1.35 1.26 1.00 0.84 0.81 0.79 0.73 0.69 0.64 0.54 0.48 0.45 0.40 0.38 0.37 0.39 0.43 0.43 0.43"}, "peaks_in_eV_(and_Mb)": {"r²SCAN, whole hole": "535.8 (0.93), 539.1 (1.35)", "r²SCAN, half a hole": "536.0 (0.88), 539.4 (0.98), 542.2 (1.12)", "LAK, whole hole": "535.7 (0.93), 539.1 (1.36)"}, "edge_eV": {"r²SCAN, whole hole": 533.73, "r²SCAN, half a hole": 533.82, "LAK, whole hole": 533.82}, "mean_energy_eV": {"r²SCAN, whole hole": 540.04, "r²SCAN, half a hole": 540.68, "LAK, whole hole": 540.04}}, "change_from_the_perfect_film_eV": {"edge": {"r²SCAN, whole hole": 1.75, "r²SCAN, half a hole": 1.92, "LAK, whole hole": 1.94}, "mean energy": {"r²SCAN, whole hole": 1.32, "r²SCAN, half a hole": 1.68, "LAK, whole hole": 1.36}}, "run_times": ["r²SCAN ground state, with core levels and field gradients, in VASP, 2 runs (150 to 151 atoms): 329 to 330 s each on 16 vCPUs (AMD EPYC, Intel Xeon).", "r²SCAN single point with a core hole, and its absorption at that density, in VASP, 2 runs (150 to 151 atoms): 999 to 1,148 s each on 16 vCPUs (Intel Xeon).", "r²SCAN single point with half a core hole, and its absorption at that density, in VASP, 2 runs (150 to 151 atoms): 1,195 to 2,046 s each on 16 vCPUs (Intel Xeon).", "LAK single point with a core hole, and its absorption at that density, in VASP, 2 runs (150 to 151 atoms): 2,105 to 2,437 s each on 16 vCPUs (AMD EPYC).", "LAK ground state, with core levels and field gradients, in VASP, 2 runs (150 to 151 atoms): 434 to 579 s each on 16 vCPUs (AMD EPYC, Intel Xeon)."]}